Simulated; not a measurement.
{"subject": "Diffusion of one Cr adatom on Ir(111)", "series": ["Adatoms on Ir(111), in which the adatom changes", "Cr adatoms on metals' close-packed faces, in which the substrate's metal changes"], "substrate": "The cell has Ir₆₄ and one adatom, in 10.84 × 10.84 Å at 60°, and is 22.1 Å high. It was cut from the fcc crystal (a = 3.834 Å in r²SCAN+rVV10), with close-packed rows along x, and its lowest 32 atoms are held. The clean slab was relaxed in each semilocal method, also from one random shake, which found nothing lower by over 0.02 eV. No other reconstruction was tried, whatever the real face does.", "method": {"r²SCAN+rVV10": "Plane-wave PAW in the DFT code, with a cutoff of 570 eV (the middle of a smooth one), 3 × 3 k-points centred on Γ, Gaussian smearing of 0.15 eV extrapolated to zero, and a dipole correction. Spin is collinear, with a free moment. Each site and saddle is converged to 0.03 eV/Å on DFT's own forces, and each saddle's DFT curvature along its path is negative or nearly zero, unless a doubt says otherwise. Forces had an SCF tolerance of 1e-6 eV an atom, which is looser than the default. Each energy had the default, and the program's search for lower electronic states.", "PBEsol": "Converged in the same way at its own lattice constant (-0.1%), with a cutoff of 420 eV. Its points began at r²SCAN+rVV10's, and it had no search of its own for other sites or paths.", "RPBE": "Converged in the same way at its own lattice constant (+1.4%), with a cutoff of 420 eV. Its points began at r²SCAN+rVV10's, and it had no search of its own for other sites or paths.", "search": "The learned potential PET-OMat-S v1.0.0, corrected to this case's 12 r²SCAN+rVV10 points, proposed the structures. From 6 unlike places it found 2 sites and traced 2 paths between sites, and 4 exchanges with one surface atom, of which DFT followed the lowest if it came within about 0.6 eV of the hops. Every energy here is DFT's, but which sites a saddle joins, and the stability of each point in other directions, rest on that corrected potential. An exchange that DFT didn't follow can still end far below the adatom's lowest site.", "left_out": "The energies have no zero-point or thermal part, and no spin–orbit coupling. The cell is neutral, and the surface has no defects but those named."}, "known_errors": ["Against 87 measured barriers on flat faces, mostly of metals, r²SCAN+rVV10's median error is 26% (0.08 eV), more often too high than too low, which misses our mark of 20%. Between cases that share an adatom or a substrate and differ by over 0.1 eV, it has the right order in 169 of 186 pairs, with a mean error of 47% of the mean difference. The measurements have errors too, and those of different laboratories sometimes differ severalfold. On the 67 that all three have, the median errors are 25% in r²SCAN+rVV10, 26% in PBEsol and 19% in RPBE.", "Against 26 measured adsorption energies of metal atoms, nearly all on metals, r²SCAN+rVV10's median error is 26% (0.53 eV; always guessing the measured median gives 15%), and it binds too strongly in 21. That misses our mark of 10%.", "A harder search from other starts, begun on another potential, was made for 24 random cases of this sort. It changed none of 31 barriers by over 0.03 eV, and 2 more had a value in only one of the searches. Rearranged structures are only met by chance, and it met one over 0.1 eV below the usual search's lowest in 1 of those cases. In one its lowest site was 1.6 eV (20%) higher.", "In 15 random cases on flat metals, two more layers with a finer k-mesh and more vacuum changed barriers by a mean of 0.01 eV (2% of their mean size) and at most 0.03 eV, and adsorption energies by a mean of 0.04 eV (1% or less of their mean size) and at most 0.14 eV. In 1 case the larger cell gave no barrier. In one more the two cells' lowest sites were unlike structures, 2.8 eV apart.", "In 11 random cases on flat metals, a wider cell changed barriers by a mean of 0.01 eV (3% of their mean size) and at most 0.07 eV, and adsorption energies by a mean of 0.04 eV (1% of their mean size) and at most 0.11 eV. In one more the two cells' lowest sites were unlike structures, 1.1 eV apart."], "meanings": "An adsorption energy is from the clean slab and the free atom, and is negative where the atom binds. A barrier for hopping is the highest saddle on the lowest route that was found from the adatom's lowest site to a copy of it, less that site's energy. A structure counts as rearranged, and not as a site, if an atom of the slab has left its place, or if the adatom lies over 2 Å below where it would touch the slab from above (by covalent radii).", "energies_eV": {"barrier for hopping, in the easiest direction": {"r²SCAN+rVV10": 0.17, "PBEsol": 0.252, "RPBE": 0.185}, "adsorption energy": {"r²SCAN+rVV10": -3.503, "PBEsol": -3.849, "RPBE": -3.019}}, "agreement_between_methods": ["The barrier for hopping spans 0.082 eV among these 3 methods, or 41% of their mean size.", "The adsorption energy spans 0.830 eV among these 3 methods, or 24% of their mean size.", "They agree on the sign of each energy that more than one of them gives."], "rates_per_second": {"about": "At 25, 100, 250 and 400 °C, for crossing one copy of that saddle from the site that its barrier counts from, by transition-state theory with no tunnelling or recrossing. Every method takes r²SCAN+rVV10's prefactors, which treat the adatom alone, on a held slab, as a quantum harmonic oscillator. The prefactors haven't been checked against measurements, and an error of 0.1 eV in a barrier changes a rate 49-fold at 25 °C and 5.6-fold at 400 °C.", "hopping, in the easiest direction": {"prefactor": "2.5e12, 2.5e12, 2.5e12, 2.5e12 (from vibrations of 3.1, 3.1 and 5.8 THz at the site, and 3.8 and 6.1 THz across the saddle)", "note": "The barrier is under 3 kT from 400 °C in r²SCAN+rVV10. The motion is then no longer by separate hops, and the rate is only a scale.", "r²SCAN+rVV10": "3.3e9, 1.2e10, 5.6e10, 1.3e11", "PBEsol": "1.4e8, 9.7e8, 9.2e9, 3.2e10", "RPBE": "1.8e9, 7.8e9, 4.0e10, 1.0e11", "fastest_over_slowest": "24, 13, 6.2, 4.1"}}, "routes_in_r²SCAN+rVV10": {"barrier for hopping, in the easiest direction": "Routes of this height span the whole plane. On the corrected potential one of them has 2 moves, of 1.6 and 1.6 Å, and advances by (1.4, -2.3) Å."}, "sites_and_saddles_in_r²SCAN+rVV10": {"lowest site": {"place": "an hcp hollow (above an atom of the second layer)", "nearest_neighbours_A": "3 Ir at 2.52", "height_over_the_clean_slab's_outermost_atom_A": 1.97, "most_displaced_atom_of_the_slab": "Ir, by 0.07 Å", "adatom's_Bader_charge_e": 0.85, "adatom's_Hirshfeld_moment_muB": 3.86, "cell's_moment_muB": 3.43, "change_in_the_work_function_eV": -0.93, "atoms_around_the_adatom_A": "Cr 0.00 0.00 0.00; Ir 1.40 0.81 -1.93; Ir -1.40 0.81 -1.93; Ir 0.00 -1.62 -1.93; Ir 0.00 3.14 -1.97; Ir -2.72 -1.57 -1.97; Ir 2.72 -1.57 -1.97; Ir 0.00 0.00 -4.13"}, "saddle of the hop": {"energy_over_the_lowest_site_eV": 0.17, "place": "a bridge", "nearest_neighbours_A": "2 Ir at 2.47", "height_over_the_clean_slab's_outermost_atom_A": 2.05, "most_displaced_atom_of_the_slab": "Ir, by 0.06 Å", "adatom's_Bader_charge_e": 0.82, "adatom's_Hirshfeld_moment_muB": 4.05, "cell's_moment_muB": 3.71, "change_in_the_work_function_eV": -0.98, "adatom's_rough_share_of_the_motion_along_the_path": 0.98, "atoms_around_the_adatom_A": "Cr 0.00 0.00 0.00; Ir 0.66 1.25 -2.03; Ir -0.75 -1.20 -2.03; Ir 1.98 -1.14 -2.01; Ir -2.09 1.21 -2.01; Ir 3.35 1.21 -2.05; Ir 0.63 -3.51 -2.05; Ir -0.73 3.56 -2.05; Ir -3.45 -1.15 -2.05"}, "other site 1": {"energy_over_the_lowest_site_eV": 0.069, "place": "an fcc hollow (above no atom of the second layer)", "nearest_neighbours_A": "3 Ir at 2.55", "height_over_the_clean_slab's_outermost_atom_A": 2.04, "most_displaced_atom_of_the_slab": "Ir, by 0.05 Å", "adatom's_Bader_charge_e": 0.84, "adatom's_Hirshfeld_moment_muB": 3.98, "cell's_moment_muB": 3.52, "change_in_the_work_function_eV": -0.99, "atoms_around_the_adatom_A": "Cr 0.00 0.00 0.00; Ir 0.00 1.59 -1.99; Ir -1.38 -0.80 -1.99; Ir 1.38 -0.80 -1.99; Ir -2.72 1.57 -2.02; Ir 2.72 1.57 -2.02; Ir 0.00 -3.14 -2.02"}}, "clean_surface": {"work_function_eV": {"r²SCAN+rVV10": 5.57, "PBEsol": 5.57, "RPBE": 5.31}, "top_layer's_d_band_centre_from_the_Fermi_level_eV": {"r²SCAN+rVV10": {"Ir": -2.32}}}, "free_atom": {"moment_muB": {"r²SCAN+rVV10": 6.0, "PBEsol": 6.0, "RPBE": 6.0}}, "run_times": ["r²SCAN+rVV10 relaxation of a bulk metal in the DFT code (1 atoms): 12 s on 8 vCPUs (AMD EPYC).", "r²SCAN+rVV10 relaxation of a clean slab (64 atoms): 551 s on 16 vCPUs (AMD EPYC).", "search for sites and paths on the learned potential PET-OMat-S v1.0.0 (65 atoms): 125 s on 8 vCPUs (AMD EPYC).", "r²SCAN+rVV10 single points that steer the search in the DFT code, 3 runs (65 atoms): 102 to 402 s each on 16 vCPUs (AMD EPYC, Intel Xeon).", "search for sites and paths on the learned potential PET-OMat-S v1.0.0, corrected to the DFT points so far, 2 runs (65 atoms): 102 to 187 s each on 8 vCPUs (AMD EPYC).", "r²SCAN+rVV10 points that settle a minimum, and its search for lower states, in the DFT code, 2 runs (65 atoms): 458 to 759 s each on 16 vCPUs (AMD EPYC, Intel Xeon).", "r²SCAN+rVV10 points that settle a saddle, and its search for lower states, in the DFT code (65 atoms): 682 s on 16 vCPUs (AMD EPYC).", "r²SCAN+rVV10 single point of a clean slab, with the search for lower states, in the DFT code (64 atoms): 474 s on 16 vCPUs (AMD EPYC).", "r²SCAN+rVV10 states of a free atom in the DFT code (1 atoms): 37 s on 8 vCPUs (AMD EPYC).", "r²SCAN+rVV10 single points for the adatom's vibrations in the DFT code, 2 runs (65 atoms): 568 to 1,495 s each on 16 vCPUs (AMD EPYC, Intel Xeon).", "PBEsol relaxation of a bulk metal in the DFT code (1 atoms): 8 s on 8 vCPUs (AMD EPYC).", "PBEsol relaxation of a clean slab, 2 runs (64 atoms): 17 to 185 s each on 16 vCPUs (AMD EPYC).", "PBEsol single point of a clean slab, with the search for lower states, in the DFT code (64 atoms): 175 s on 16 vCPUs (AMD EPYC).", "PBEsol states of a free atom in the DFT code (1 atoms): 10 s on 8 vCPUs (AMD EPYC).", "PBEsol points that settle a minimum, and its search for lower states, in the DFT code, 2 runs (65 atoms): 340 to 629 s each on 16 vCPUs (Intel Xeon).", "PBEsol points that settle a saddle, and its search for lower states, in the DFT code (65 atoms): 489 s on 16 vCPUs (Intel Xeon).", "RPBE relaxation of a bulk metal in the DFT code (1 atoms): 9 s on 8 vCPUs (AMD EPYC).", "RPBE relaxation of a clean slab, 2 runs (64 atoms): 16 to 190 s each on 16 vCPUs (AMD EPYC).", "RPBE single point of a clean slab, with the search for lower states, in the DFT code (64 atoms): 210 s on 16 vCPUs (AMD EPYC).", "RPBE states of a free atom in the DFT code (1 atoms): 10 s on 8 vCPUs (AMD EPYC).", "RPBE points that settle a minimum, and its search for lower states, in the DFT code, 2 runs (65 atoms): 208 to 287 s each on 16 vCPUs (AMD EPYC).", "RPBE points that settle a saddle, and its search for lower states, in the DFT code (65 atoms): 399 s on 16 vCPUs (Intel Xeon)."]}